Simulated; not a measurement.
{"formula": "TlMgNpCl6", "space_group": "P-31c", "property": "relaxed structure and formation energy", "method": {"name": "r²SCAN+rVV10", "program": "dft", "known_error": "On compounds of Pa to Cm in our tests, with or without rVV10, it missed over 50 measured formation enthalpies by 0.07 to 0.08 eV per atom and 147 volumes by 2.2% on average."}, "notes": ["A learned potential took the relaxation's first steps, and DFT finished it. No distortion of lower symmetry was looked for, except any that an order of spins or orbitals brings, so the crystal may be unstable against one.", "The values with spin–orbit coupling rest on a further run, with no atom moved and the spins started along c. All the others leave it out. With Pa to Cm we haven't tested the coupling's effect on the formation energy against measurement, and it can differ much between functionals and between programs.", "The hull is built from a list of measured and predicted phases of these elements, in the same method. Most of those were relaxed by a learned potential and then loosely by DFT, which in a few left the potential's cell as it was.", "In our tests the cohesive energies of Th to Cm missed by up to 1 eV per atom.", "Without spin–orbit coupling, which lowers free atoms of Tl, Pb, Bi and Po, the cohesive energy is too high.", "The formation energy is relative to hcp Tl, hcp Mg, α-Np and Cl₂ molecules.", "Our list of phases has no other structure of this formula, so none was compared.", "A partly filled 5f shell has several states in r²SCAN, and a calculation can end in one that is up to 0.1 eV per atom above the lowest, with another gap and another ranking of the magnetic orders.", "The moments on neptunium are the spins alone, without the orbital moment, which opposes the spin and is usually as large or larger. The real moments on neptunium, and their order, may be quite different, or they may vanish.", "Neptunium has no stable isotope, so this crystal is radioactive.", "Its gap is called direct or indirect in the zone of the magnetic cell, which is twice as large as the crystal's primitive cell and folds its bands. r²SCAN puts the filled 5f levels of neptunium too high and the empty ones too low, so the real gap may be much wider than r²SCAN's, as it was by 1.5 to 2 eV in our tests of three dioxides.", "With spin–orbit coupling a gap in r²SCAN+rVV10 is usually too narrow, so it needn't be nearer the real one than the gap without.", "r²SCAN+rVV10 can choose the wrong magnetic order, or give one to a crystal that really has none."], "caution": "Some of these results are doubtful; see the notes after them.", "structure": {"cell": {"a": 6.934, "c": 13.011}, "sites": [["Tl", "2b", 0, 0, 0], ["Mg", "2c", "1/3", "2/3", 0.25], ["Np", "2d", "2/3", "1/3", 0.25], ["Cl", "12i", 0.0263, 0.3867, 0.1379]], "relaxed_in": "r²SCAN+rVV10", "before_relaxation": {"source": "a calculated one from the Alexandria database", "space_group": "P-31c", "cell": {"a": 6.945, "c": 13.885}, "sites": [["Tl", "2b", 0, 0, 0], ["Mg", "2c", "1/3", "2/3", 0.25], ["Np", "2d", "2/3", "1/3", 0.25], ["Cl", "12i", 0.0224, 0.3836, 0.144]]}}, "values": {"formation_energy_eV_per_atom": -2.067, "energy_above_hull_meV_per_atom": 87, "cohesive_energy_eV_per_atom": 3.95, "band_gap_eV": 1.98, "gap_is_direct": true, "least_direct_gap_eV": 1.98, "density_g_per_cm3": 4.16, "volume_Å3_per_atom": 30.1, "magnetic_order": "antiferromagnetic", "kind_of_order_is_decided_in_this_method": true, "net_moment_μB_per_formula_unit": 0.0, "formation_energy_with_spin_orbit_eV_per_atom": -2.019, "band_gap_with_spin_orbit_eV": 1.8, "dimensions_of_bonding": 3, "is_polar": false, "nearest_neighbours_Å": {"Mg–Cl": 2.51, "Np–Cl": 2.75, "Tl–Cl": 3.15}, "neighbours": {"Tl": "6 Cl at 3.15 Å [TlCl₆ octahedron]", "Mg": "6 Cl at 2.51 Å [MgCl₆ octahedron, angles 85 to 96°]", "Np": "6 Cl at 2.75 Å [NpCl₆ octahedron, angles 76 to 96°]", "Cl": "1 Mg at 2.51 Å, 1 Np at 2.75 Å and 1 Tl at 3.15 Å"}, "lowest_mixture_of_other_formulas": [{"formula": "TlMgCl3", "space_group": "Pnma", "share_of_atoms": 0.556, "formation_energy_eV_per_atom": -1.85, "structure_is_from": "OQMD"}, {"formula": "NpCl3", "space_group": "P6_3/m", "share_of_atoms": 0.444, "formation_energy_eV_per_atom": -2.533, "structure_is_from": "the Materials Project"}], "energy_above_that_mixture_meV_per_atom": 87}, "notes_on_the_results": {"notes": ["The lowest orders that were compared lie within 1 meV per magnetic atom of each other, so in this method the crystal would order only below about 10 K, if at all, unless other pairs of spins couple more strongly.", "Through its 6 Cl, Tl shares corners with 6 Mg and 6 Np. Through its 6 Cl, Mg shares edges with 3 Np, and corners with 6 Tl. Through its 6 Cl, Np shares edges with 3 Mg, and corners with 6 Tl.", "In its magnetic order, a distortion shifts atoms by up to 0.01 Å, which is averaged out in the structure that is given.", "Its band edges weren't searched for again with spin–orbit coupling, so its gap with that may be too wide."]}, "run_times": {"relaxation_and_ground_state": ["The learned potential PET-OMat, first guess at the structure, which DFT may not use (18 atoms): 7 s on 4 vCPUs (Intel Xeon).", "r²SCAN+rVV10 single point, 5 runs (18 atoms, spin-polarised): from 46 s (12 k-points, light settings) to 2.3 min (32 k-points) on 4 vCPUs (Intel Xeon), summing to 5.7 min.", "r²SCAN+rVV10 single point, 4 runs (36 atoms, spin-polarised, light settings): from 30 s (6 k-points) to 87 s (16 k-points) on 16 vCPUs, summing to 3.5 min.", "r²SCAN+rVV10 relaxation, 3 runs (18 atoms, spin-polarised): from 33 s (108 k-points, 2 steps) to 4.2 min (32 k-points, 11 steps) on 16 vCPUs, summing to 6.2 min.", "r²SCAN+rVV10 relaxation (36 atoms, 54 k-points, spin-polarised, 4 steps): 19 min on 32 vCPUs (Intel Xeon).", "r²SCAN+rVV10 relaxation, with its SCF unconverged (36 atoms, 54 k-points, spin-polarised, 1 step): 22 min on 16 vCPUs (Intel Xeon).", "r²SCAN+rVV10 single point with band energies, 3 runs (36 atoms, spin-polarised): from 5.0 min (6 k-points, bands at 15 k-points) to 24 min (54 k-points, bands at 58 k-points) on 16 vCPUs (Intel Xeon), summing to 46 min.", "r²SCAN+rVV10+SOC single point with band energies (36 atoms, 6 k-points, bands at 15 k-points): 25 min on 16 vCPUs (AMD EPYC).", "Together these used 38 vCPU-hours."]}}